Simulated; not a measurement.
{"material": "amorphous Si₈₃B₁₇ oxide", "family": "silicate glasses and oxynitrides", "design": {"base": "Si", "second": "B", "second_percent": 17, "third": null, "third_percent": 0, "fourth": null, "fourth_percent": 0, "nitrogen": 0}, "nominal_atomic_percent": {"B": 5.83, "O": 65.69, "Si": 28.47}, "method": "One cell of this glass, which learned potentials quenched from the melt and DFT then relaxed. One cell's values scatter about the glass's. Springs kept the hot anions from pairing. So fast a quench leaves more disorder than a real glass has, and the composition may really crystallise or unmix. VASP then calculated the cells in r²SCAN+rVV10 at one k-point, without spin. A learned potential proposes how the ions follow a strain or a field, and directions in which it slides are pinned. That can leave one cell's modulus a fifth too high. The moduli are Voigt's averages, an upper bound. Neighbours are counted within 1.32 times the cation's usual distance to its three nearest anions, and their means are over the cations. The mean bond length averages each kind of bond's median. The formation energy is from the elements' crystals and molecules, with no correction. The electrons' responses are plain r²SCAN's. The spectrum is of independent electrons on a finer mesh, with the empty bands raised by HSE06's shift. Tauc's line is fitted where α is 30,000 to 200,000 per cm, and no gap is given where it ends well below the cells' lowest transitions. The index is at 633 nm, from ε∞ in a finite field, with that spectrum's dispersion.", "check_against_measurements": {"summary": "Against measurements on dense films and bulk glasses of oxides and oxynitrides, this method's mean error, and its root-mean-square error in a change, were: density 1% low and 5% (45 cases); Young's modulus 18% low and 21% (29 cases); index 1% high and 3% (34 cases); dielectric constant κ 3% low and 37% (76 cases); Tauc gap 13% low and 23% (31 cases, and 1 with no value). Over amorphous materials of all sorts, they were 1% high and 2% for 50 bond lengths, and 1% high and 13% for 53 coordination numbers. No formation energy or thermal conductivity was compared.", "properties": {"density": {"bar": "met", "least_change_taken_as_resolved": "12%"}, "Young's modulus": {"bar": "missed, with an error in a change of 21% (23% among films), against a bar of 11% and 64% for predicting no change", "least_change_taken_as_resolved": "26%"}, "refractive index": {"bar": "missed, with an error in a change of 4.1% among films, against a bar of 3.5% and 19% for predicting no change", "least_change_taken_as_resolved": "7%"}, "dielectric constant κ": {"bar": "missed, with an error in a change of 37% (45% among films), against a bar of 15% and 90% for predicting no change", "least_change_taken_as_resolved": "57%"}, "Tauc gap": {"bar": "missed, with an error in a change of 23%, against a bar of 9% and 39% for predicting no change", "least_change_taken_as_resolved": "26%"}, "mean bond length": {"bar": "missed, with an error in a change of 2.7% among films, against a bar of 2% and 22% for predicting no change", "least_change_taken_as_resolved": "4%"}, "mean coordination number": {"bar": "missed, with an error in a change of 13% (15% among films), against a bar of 10% and 69% for predicting no change", "least_change_taken_as_resolved": "17%"}}}, "atoms_in_the_cell": {"B": 6, "O": 67, "Si": 29}, "density_g_per_cm3": 2.057, "youngs_modulus_gpa": 45.633, "mean_coordination": 3.8, "mean_bond_length_angstrom": 1.584, "formation_energy_ev_per_atom": -2.888, "bulk_modulus_gpa": 26.75, "shear_modulus_gpa": 18.769, "failures": [], "structure_from_the_learned_potential": {"cubic_cell_side_angstrom": 11.626, "positions_angstrom": {"B": [[1.005, 3.539, 9.954], [2.851, 2.055, 3.785], [9.351, 8.455, 6.865], [2.279, 2.233, 8.219], [6.225, 10.628, 2.451], [11.204, 0.27, 1.41]], "O": [[6.369, 6.469, 8.705], [9.025, 8.302, 5.532], [6.63, 1.588, 0.394], [6.611, 3.447, 10.266], [7.533, 4.044, 1.178], [3.609, 9.428, 10.802], [0.247, 4.179, 1.701], [1.459, 2.454, 9.277], [11.041, 8.831, 3.878], [7.511, 10.355, 8.275], [5.875, 10.751, 6.317], [9.29, 0.243, 7.075], [10.492, 6.358, 4.576], [9.306, 4.251, 3.319], [9.423, 11.564, 9.652], [2.327, 5.252, 5.707], [4.1, 10.795, 4.403], [8.056, 3.85, 8.086], [2.459, 3.31, 4.018], [0.13, 4.185, 4.564], [8.725, 7.652, 7.793], [11.051, 11.156, 2.54], [4.565, 3.863, 5.71], [5.12, 3.598, 1.032], [10.703, 8.004, 1.044], [0.092, 3.26, 10.922], [5.066, 9.598, 8.644], [1.412, 4.816, 9.652], [1.05, 9.114, 11.205], [5.404, 11.376, 10.546], [8.239, 10.387, 0.092], [3.702, 1.859, 2.729], [4.112, 5.564, 7.651], [3.968, 1.453, 0.242], [5.374, 11.284, 1.605], [0.243, 1.48, 1.414], [5.378, 1.391, 5.329], [1.752, 6.045, 0.388], [2.29, 7.403, 9.692], [6.503, 11.101, 3.714], [2.72, 3.258, 7.445], [6.805, 9.473, 2.016], [2.371, 1.078, 4.607], [6.418, 8.285, 6.856], [4.377, 5.541, 10.402], [2.601, 0.924, 7.968], [9.536, 5.668, 1.168], [9.768, 2.96, 1.021], [9.554, 4.295, 5.921], [1.53, 10.331, 3.844], [6.14, 8.922, 11.03], [7.42, 5.794, 6.405], [10.673, 11.459, 0.242], [2.005, 9.995, 8.842], [10.938, 11.079, 5.173], [10.204, 9.234, 10.428], [8.924, 7.596, 2.955], [2.595, 3.674, 1.101], [2.325, 10.608, 6.309], [7.15, 3.274, 5.67], [0.212, 11.465, 7.621], [11.513, 6.886, 10.408], [1.907, 5.581, 3.029], [5.669, 2.786, 7.773], [8.108, 7.744, 0.51], [10.251, 9.414, 7.222], [7.509, 1.353, 8.775]], "Si": [[8.406, 0.077, 8.428], [6.498, 3.21, 0.276], [4.913, 5.845, 9.017], [9.632, 10.655, 10.945], [2.232, 8.996, 10.097], [9.866, 7.799, 4.243], [5.678, 2.769, 6.115], [1.676, 4.935, 1.549], [11.366, 2.911, 0.823], [6.963, 2.86, 8.791], [9.036, 4.232, 1.708], [1.797, 11.155, 7.736], [9.324, 7.234, 1.43], [8.071, 4.304, 6.519], [6.211, 9.754, 7.508], [3.401, 4.485, 6.655], [7.298, 9.128, 0.503], [10.589, 10.947, 6.743], [3.824, 2.676, 1.312], [5.35, 0.59, 0.29], [1.662, 4.641, 4.35], [11.539, 10.358, 3.847], [2.575, 11.106, 4.791], [11.27, 8.293, 11.18], [10.257, 4.761, 4.542], [7.25, 7.024, 7.432], [5.484, 11.445, 4.924], [5.061, 9.826, 10.25], [1.396, 6.24, 10.432]]}}, "structure_relaxed_by_dft": {"cubic_cell_side_angstrom": 11.635, "positions_angstrom": {"B": [[1.04, 3.537, 9.978], [2.852, 2.052, 3.801], [9.362, 8.459, 6.875], [2.3, 2.223, 8.233], [6.239, 10.637, 2.445], [11.21, 0.267, 1.422]], "O": [[6.369, 6.473, 8.709], [9.041, 8.292, 5.539], [6.631, 1.597, 0.384], [6.594, 3.446, 10.259], [7.542, 4.049, 1.159], [3.612, 9.444, 10.812], [0.248, 4.179, 1.725], [1.508, 2.449, 9.315], [11.049, 8.828, 3.879], [7.519, 10.367, 8.286], [5.893, 10.771, 6.32], [9.297, 0.246, 7.074], [10.489, 6.354, 4.552], [9.308, 4.242, 3.313], [9.437, 11.585, 9.656], [2.315, 5.247, 5.727], [4.111, 10.783, 4.411], [8.022, 3.861, 8.075], [2.435, 3.295, 4.051], [0.119, 4.186, 4.575], [8.731, 7.655, 7.806], [11.062, 11.151, 2.545], [4.559, 3.867, 5.709], [5.124, 3.601, 1.033], [10.707, 8.012, 1.039], [0.141, 3.26, 10.96], [5.064, 9.621, 8.643], [1.424, 4.822, 9.669], [1.054, 9.115, 11.219], [5.398, 11.396, 10.551], [8.246, 10.401, 0.075], [3.715, 1.883, 2.745], [4.116, 5.547, 7.671], [3.963, 1.459, 0.252], [5.388, 11.304, 1.604], [0.237, 1.482, 1.443], [5.372, 1.389, 5.317], [1.742, 6.051, 0.398], [2.299, 7.41, 9.707], [6.513, 11.11, 3.712], [2.725, 3.245, 7.445], [6.817, 9.485, 1.999], [2.387, 1.058, 4.612], [6.433, 8.304, 6.866], [4.386, 5.556, 10.424], [2.614, 0.912, 7.973], [9.543, 5.678, 1.172], [9.782, 2.974, 1.005], [9.543, 4.305, 5.921], [1.534, 10.327, 3.851], [6.148, 8.939, 11.02], [7.414, 5.811, 6.402], [10.679, 11.473, 0.249], [2.004, 9.997, 8.85], [10.951, 11.077, 5.177], [10.222, 9.252, 10.431], [8.921, 7.614, 2.947], [2.593, 3.682, 1.112], [2.33, 10.604, 6.316], [7.14, 3.282, 5.66], [0.219, 11.473, 7.621], [11.526, 6.893, 10.412], [1.91, 5.578, 3.048], [5.66, 2.767, 7.763], [8.119, 7.753, 0.489], [10.252, 9.429, 7.232], [7.514, 1.357, 8.773]], "Si": [[8.415, 0.082, 8.432], [6.497, 3.221, 0.263], [4.916, 5.85, 9.032], [9.646, 10.674, 10.949], [2.236, 9.004, 10.109], [9.867, 7.802, 4.238], [5.669, 2.767, 6.104], [1.674, 4.942, 1.564], [11.384, 2.913, 0.839], [6.949, 2.855, 8.784], [9.042, 4.238, 1.7], [1.804, 11.156, 7.742], [9.326, 7.245, 1.424], [8.056, 4.317, 6.51], [6.219, 9.772, 7.514], [3.398, 4.48, 6.666], [7.308, 9.138, 0.485], [10.599, 10.958, 6.749], [3.824, 2.687, 1.32], [5.348, 0.6, 0.29], [1.654, 4.637, 4.368], [11.551, 10.354, 3.851], [2.584, 11.095, 4.797], [11.279, 8.3, 11.184], [10.254, 4.757, 4.539], [7.254, 7.035, 7.441], [5.493, 11.449, 4.922], [5.062, 9.845, 10.251], [1.402, 6.245, 10.445]]}}, "run_times": ["melt and quench on the learned potential PET-MAD-S 1.6 (with VASP's single points, to correct its pressure), 3 runs (99 to 102 atoms): 2,491 to 2,743 s each on 4 vCPUs (Intel Xeon).", "r²SCAN+rVV10 relaxation in VASP, 6 runs (99 to 102 atoms): 306 to 498 s each on 16 vCPUs (AMD EPYC).", "r²SCAN response to a field in VASP, 4 runs (99 to 102 atoms): 847 to 1,536 s each on 16 vCPUs (AMD EPYC).", "r²SCAN+rVV10 force constants in VASP, 4 runs (99 to 102 atoms): 443 to 759 s each on 16 vCPUs (AMD EPYC, Intel Xeon).", "r²SCAN+rVV10 elastic constants in VASP, 6 runs (99 to 102 atoms): 660 to 1,003 s each on 16 vCPUs (AMD EPYC, Intel Xeon).", "HSE06 levels in VASP, 4 runs (99 to 102 atoms): 112 to 170 s each on 16 vCPUs (AMD EPYC).", "r²SCAN optical spectrum in VASP, 4 runs (99 to 102 atoms): 359 to 588 s each on 16 vCPUs (AMD EPYC, Intel Xeon).", "melt and quench on the learned potential PET-MAD-S 1.6, 3 runs (102 atoms): 3,012 to 5,733 s each on 4 vCPUs (AMD EPYC, Intel Xeon).", "r²SCAN response to a field in VASP (again, by damped steps, as the Born charges had missed their sum rule), 3 runs (102 atoms): 1,572 to 2,538 s each on 16 vCPUs (AMD EPYC)."]}